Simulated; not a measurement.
{"formula": "Sr4PI5", "space_group": "C2/m", "property": "Bader charges", "method": {"name": "r²SCAN+rVV10, with Bader's analysis of the density", "program": "our DFT code", "known_error": "In our tests on over 100 crystals, our DFT code's and VASP's mean charges of an element differed by 0.01 e in the median, and by about 0.3 e at most, in perchlorates, where our DFT code's match a calculation with all the electrons."}, "notes": ["A Bader charge is not an oxidation state: in a salt it's usually smaller, and in an alloy it also counts how the atoms share the space.", "Our own script averages the atoms' charges, and gives any maximum of the density on a bond between two like atoms of a non-metal or metalloid to those atoms.", "The values leave out spin–orbit coupling.", "The remaining notes are on the crystal's structure and ground state.", "The gap of a halide in r²SCAN+rVV10 is typically 25 to 35% too narrow, by our tests."], "values": {"mean_charges_e": {"Sr": 1.5, "P": -2.06, "I": -0.78}, "mean_basin_volumes_Å3": {"Sr": 20.4, "P": 44.4, "I": 54.5}}, "structure": {"cell": {"a": 20.077, "b": 4.588, "c": 9.047, "beta": 104.68}, "sites": [["Sr", "4i", 0.1554, 0, 0.0903], ["Sr", "4i", 0.4977, 0, 0.7731], ["P", "2a", 0, 0, 0], ["I", "2c", 0, 0, 0.5], ["I", "4i", 0.3304, 0, 0.1668], ["I", "4i", 0.3293, 0, 0.6502]], "relaxed_in": "r²SCAN+rVV10", "starting_structure": "a calculated one from the Open Quantum Materials Database"}, "ground_state": {"method": "r²SCAN+rVV10", "program": "our DFT code", "energy_above_hull_meV_per_atom": 13, "magnetic_order": "none"}, "run_times": {"this_property": ["Our DFT code, r²SCAN+rVV10 single point with Bader charges (10 atoms, 96 k-points): 16 s on 16 vCPUs (Intel Xeon)."]}}